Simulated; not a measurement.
{"formula": "RhAs3", "space_group": "Im-3", "property": "surface energy and work function", "of": {"face": "(2 1 1)", "termination": "half a plane of Rh, with As at 0.20 Å beneath it as cut"}, "method": {"name": "r²SCAN on a slab", "program": "dft", "known_error": "In our r²SCAN tests, work functions were 0.2 eV too low on average and up to 0.7 (37 faces of 16 crystals), and five elements' mean surface energies within 21% of measurement; compounds' are untested."}, "notes": ["The surface stress is rough: in our test on one face of a metal, it went from 0.8 to 1.9 N/m with the mesh and the thickness.", "The cut leaves half of one plane on each side, and a face that ends in a whole plane can have very different values.", "The cut breaks 11.3 Rh–As (2.45 Å) and 2.3 As–As (2.58 Å) bonds per nm², for the two new faces together.", "The slab is bare and stoichiometric. A learned potential (PET-OMat) chose its cut and starting positions, from which r²SCAN relaxed it. A reconstruction may have been missed, and no other thickness was tried."], "caution": "The crystal's structure or ground state is in some doubt; see the notes after the results.", "values": {"surface_energy_J_per_m2": 1.38, "work_function_eV": 4.62, "tensile_surface_stress_averaged_over_directions_N_per_m": 0.3, "outer_atoms_move_out_from_slab_middle_A": {"Rh": {"least": -0.28, "greatest": -0.17}}}, "structure": {"cell": {"a": 8.499}, "sites": [["Rh", "8c", 0.25, 0.25, 0.25], ["As", "24g", 0, 0.1457, 0.3485]], "relaxed_in": "r²SCAN", "starting_structure": "a measured one from the Crystallography Open Database", "slab": {"atoms": 96, "thickness_A": 10.4, "surface_cell": {"a": 12.02, "b": 14.72, "gamma": 90.0}}}, "ground_state": {"method": "r²SCAN", "program": "dft", "energy_above_hull_meV_per_atom": 0, "magnetic_order": "none"}, "notes_on_the_results": {"notes": ["Another cut of this face gives 1.36 J/m², as the mean of its two sides.", "Another cut of this face gives 1.37 J/m², as the mean of its two sides.", "The remaining notes are on the crystal's structure and ground state.", "The ground state's bands, in r²SCAN, touch or overlap only slightly, and that functional can close a real gap."]}, "run_times": {"this_property": ["The learned potential PET-OMat, first guess at the structure, which DFT may not use (16 atoms): 13 s on 4 vCPUs (Intel Xeon).", "The learned potential PET-OMat, screening and relaxations of candidate slabs, 3 runs (at most 112 atoms): from 77 s (1 face) to 3.4 min (7 faces) on 16 vCPUs (AMD EPYC), summing to 6.0 min.", "r²SCAN relaxation in a fixed cell, 7 runs (cell with vacuum): from 52 s (32 atoms, 25 k-points, 6 steps) to 4.5 min (96 atoms, 9 k-points, 7 steps) on 16 vCPUs (AMD EPYC), summing to 16 min.", "r²SCAN single point, 12 runs: from 58 s (32 atoms, 64 k-points, cell with vacuum) to 3.0 min (64 atoms, 32 k-points, cell with vacuum) on 16 vCPUs (AMD EPYC), summing to 22 min.", "Together these used 12 vCPU-hours.", "These runs were for 7 cuts of its faces together."]}}